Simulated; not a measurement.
{"title": "On CuCl₂(001), one Cu atom takes 1 PMe₃", "sort": "ligand addition", "process": "A model of a step in thermal atomic layer etching. Materials and reagents are varied systematically, so this pair needn't be a known or workable etch.", "surface": "CuCl₂(001). The reacting atom is one of the top Cu atoms, chosen for its low coordination. It starts with 4 Cl as neighbours, of which no Cl is terminal.", "notation": "Each energy is that of its equation's right side less the left, so it's negative where energy is released. What isn't in square brackets is a gas. PMe₃ is trimethylphosphine.", "series": [{"series": "On chlorides, heavier halides and chlorinated surfaces, a metal atom takes 1 PMe₃", "what_changes": "the surface", "here": "CuCl₂(001)"}, {"series": "On CuCl₂(001), one Cu atom takes 1 of a neutral base", "what_changes": "the ligand", "here": "PMe₃"}, {"series": "On CuCl₂(001), one Cu atom takes one PMe₃ after another", "what_changes": "their number", "here": 1}], "method": {"slab": "The slab was cut from the crystal, at r²SCAN+rVV10's lattice, as a stoichiometric and nonpolar one whose ending the learned potential PET-MAD chose. Both its sides were relaxed in r²SCAN+rVV10 before its lowest atoms were held. Its ions start in high spin, all parallel. The searches for lower electronic states keep that order, and no Hubbard U is used. For this record DFT relaxed all but the 30 held atoms of the slab's 90 (Cu₃₀Cl₆₀), in a periodic cell of 13.04 by 13.04 Å at 101° (1.67 nm²) that is 27.5 Å high.", "dft": "Plane-wave PAW DFT in our DFT code, with a cutoff of 570 eV (around which the plane waves fade out), the Γ point alone, Gaussian smearing of 0.02 eV and a dipole correction. Each gas is one molecule in a box, at the same cutoff. Structures were converged on r²SCAN+rVV10's own forces, to 0.03 eV/Å unless a doubt says otherwise, by our optimiser, in which a learned potential only chooses the next point. Each energy is then a single point with a search for lower electronic states, magnetic ones included. The values in HSE06-D3(BJ), rev-vdW-DF2 and RPBE are such single points on r²SCAN+rVV10's structures, and not those methods' own minima or saddles. RPBE has no dispersion term, so can put a state that dispersion binds, as it does a large adsorbed molecule, far too high.", "search": "Each changed surface was searched with the potential PET-MAD-S 1.6, learned from r²SCAN without spin, with D3(BJ) added, in 144 to 480 relaxations from random starts, short hot dynamics, ligands placed anew and hops of anions. The lowest forms were then annealed and ranked again by a second learned potential, for further starts. Only forms in which every ligand is whole and bonded to the reacting atom, and no other metal atom has moved by over 1.6 Å, were counted. Those counts include a deeper search, from new starts and with more moves of anions, for the surface without its Cu atom and 2 Cl. The vacancy was also searched without the limit on moves, which gained 0.1 eV at most. Molecules' shapes and spins were searched with the learned potential OrbMol-v2. DFT relaxed the lowest one or few of each, and its own lowest is given. A lower form may exist.", "crystal": "The bulk crystal is CuCl₂ in the space group C2/m, relaxed in r²SCAN+rVV10, with a 7×7×4 mesh of k-points. It starts as a ferromagnet, and its largest moment in μB ends at 0.7 in HSE06-D3(BJ), 0.5 in RPBE, 0.5 in rev-vdW-DF2 and 0.6 in r²SCAN+rVV10."}, "known_errors": ["This sort of step hasn't been checked against measurements on surfaces.", "A search with twice the effort and another seed led DFT to a form of one of the changed surfaces over 0.1 eV lower in 11 of 46 repeated cases (by up to 1.33 eV). Those repeats were made without any deeper search. On halides, slabs with 1.5 to 2.1 times the atoms changed 12 cases' energies by 0.076 eV on average (2.1% of their mean size), and by at most 0.22. VASP, on the same structures and where it found the same total moments, changed 26 cases' energies by 0.035 eV on average (1.3% of their mean size), and by at most 0.18. A finer k-mesh changed 24 cases' energies by 0.007 eV on average (0.2% of their mean size), and by at most 0.08.", "With two or more ligands on the atom, one search alone can miss a far lower form. ", "Molecules and crystals passed our check of the changes between like cases, against measured or tabulated enthalpies, which include the vibrations that these energies lack. r²SCAN+rVV10's mean errors, with their shares of the enthalpies' mean size, were 0.17 eV (5%) for 19 sublimations of halides, 0.10 eV (9%) for 13 gaseous dimers and adducts, 0.31 eV (33%) for 9 gas reactions that each exchange two to four F for Cl (half of it from InF₃ alone) and 0.33 eV (35%) for 4 reactions that form gaseous acetylacetonates. In the first two groups its values mostly lie above the enthalpies. On r²SCAN+rVV10's structures the four shares were 4, 8, 50 and 52% in HSE06-D3(BJ); 11, 10, 39 and 46% in rev-vdW-DF2; 43, 42, 41 and 53% in RPBE; 4, 5, 35 and 24% in ωB97M-V.", "Energies are electronic ones, extrapolated to no smearing, with no zero-point, thermal or entropy terms and no spin–orbit coupling. They hold for this slab and coverage, and the slab's size wasn't varied for this case.", "These are differences between minima. No barrier was calculated, nor any decomposition of the ligands, and each gas is the one written molecule, though some would condense or form larger ones."], "values": [{"quantity": "energy to take up the last ligand", "definition": "[the starting surface] + PMe₃ → [the surface with 1 PMe₃ on its Cu atom]", "eV": {"r²SCAN+rVV10": -0.89, "HSE06-D3(BJ)": -0.83, "rev-vdW-DF2": -1.29, "RPBE": -0.17}, "agreement": "The 3 methods with dispersion agree on the sign, and span 0.46 eV, or 52% of r²SCAN+rVV10's value. RPBE, without dispersion, has the same sign as r²SCAN+rVV10."}, {"quantity": "energy for the atom to leave with its ligands", "definition": "[the surface with 1 PMe₃ on its Cu atom] → [the surface without its Cu atom and 2 Cl] + CuCl₂(PMe₃)", "eV": {"r²SCAN+rVV10": 2.49, "HSE06-D3(BJ)": 2.63, "rev-vdW-DF2": 2.4, "RPBE": 0.07}, "agreement": "The 3 methods with dispersion agree on the sign, and span 0.23 eV, or 9% of r²SCAN+rVV10's value. RPBE, without dispersion, has the same sign as r²SCAN+rVV10."}, {"quantity": "energy for the atom to leave as its plain halide", "definition": "[the starting surface] → [the surface without its Cu atom and 2 Cl] + CuCl₂", "eV": {"r²SCAN+rVV10": 3.57, "HSE06-D3(BJ)": 3.71, "rev-vdW-DF2": 2.79, "RPBE": 1.26}, "agreement": "The 3 methods with dispersion agree on the sign, and span 0.92 eV, or 26% of r²SCAN+rVV10's value. RPBE, without dispersion, has the same sign as r²SCAN+rVV10."}, {"quantity": "energy of the whole removal from this site", "definition": "[the starting surface] + PMe₃ → [the surface without its Cu atom and 2 Cl] + CuCl₂(PMe₃)", "eV": {"r²SCAN+rVV10": 1.6, "HSE06-D3(BJ)": 1.8, "rev-vdW-DF2": 1.11, "RPBE": -0.1}, "agreement": "The 3 methods with dispersion agree on the sign, and span 0.69 eV, or 43% of r²SCAN+rVV10's value. RPBE, without dispersion, has the opposite sign to r²SCAN+rVV10."}, {"quantity": "energy of the whole removal from the bulk crystal", "definition": "[one Cu atom's share of the bulk crystal] + PMe₃ → CuCl₂(PMe₃)", "eV": {"r²SCAN+rVV10": 0.05, "HSE06-D3(BJ)": 0.21, "rev-vdW-DF2": -0.12, "RPBE": -0.82}, "agreement": "The 3 methods with dispersion disagree on the sign, and span 0.33 eV. RPBE, without dispersion, has the opposite sign to r²SCAN+rVV10."}], "notes": ["In 4 of the slabs the program warned of a lower magnetic state than the order that is kept.", "In the search for the surface with 1 PMe₃ on its Cu atom, the learned potential met a form 1.05 eV below its own lowest, in which a ligand broke up or bonded to another atom than a metal's, and which DFT didn't calculate. That form was passed over, so the state may be metastable.", "In RPBE and rev-vdW-DF2 a slab has next to no gap where r²SCAN+rVV10 gives it one, so those values are less sure.", "HSE06-D3(BJ)'s values are less sure, since the program warned of the surface with 1 PMe₃ on its Cu atom and the surface without its Cu atom and 2 Cl (changed order, lower energy magnetic state).", "rev-vdW-DF2's values are less sure, since the program warned of the starting surface, the surface with 1 PMe₃ on its Cu atom, the surface without its Cu atom and 2 Cl and CuCl₂ (lower energy magnetic state, changed order, unconfirmed state, fractionally occupied shell).", "RPBE's values are less sure, since the program warned of the starting surface, the surface with 1 PMe₃ on its Cu atom, the surface without its Cu atom and 2 Cl and CuCl₂ (lower energy magnetic state, changed order, unconfirmed state, changed orbitals)."], "states": {"about": "All of these are r²SCAN+rVV10's, unless a key names another method. An atom's number is its place in the cell, and a bonded neighbour is any atom within about 1.3 times the sum of the covalent radii. Atoms' moments are Hirshfeld's. A slab's gap and edges are those of the whole thin slab at its k-points, surface states and underside included, so they aren't the material's own. Where a molecule has no bound empty level, its LUMO is a state of its box. The dipole is the whole cell's, and is positive where its positive end is on top. Numbers differ from state to state. Positions are those of the reacting atom, its ligands and their bonded neighbours, or of the atoms around a vacancy, with the vacuum along +z.", "each": [{"state": "the starting surface", "formula": "Cu₃₀Cl₆₀", "bonded_neighbours_Å": {"Cu22": "Cl46 2.28, Cl54 2.28, Cl73 2.28, Cl81 2.28"}, "bonds_that_tie_it_to_the_surface_Å": {"Cu22": [2.28, 2.28, 2.28, 2.28]}, "bader_charges_e": {"Cu22": 1.01}, "moments_muB": {"cell": 30.0, "Cu22": 0.58, "sizes on the other Cu": "0.58 to 0.58"}, "gap_eV": {"r²SCAN+rVV10": 0.87, "HSE06-D3(BJ)": 2.53}, "band_edges_from_the_vacuum_eV": {"r²SCAN+rVV10": {"highest_filled": -7.12, "lowest_empty": -6.25}, "HSE06-D3(BJ)": {"highest_filled": -7.99, "lowest_empty": -5.46}}, "dipole_e_Å": 0.0, "positions_Å": "Cu22 5.84 7.99 13.11; Cl46 7.50 8.77 11.75; Cl54 5.40 6.21 11.75; Cl73 6.27 9.77 14.47; Cl81 4.18 7.21 14.47"}, {"state": "the surface with 1 PMe₃ on its Cu atom", "formula": "Cu₃₀PC₃H₉Cl₆₀", "other_starts_relaxed_by_dft_lie_higher_by_eV": [0.0, 0.02, 0.14], "bonded_neighbours_Å": {"Cu22": "P91 2.28, Cl73 2.30, Cl55 2.38, Cl46 2.39, Cl81 2.41"}, "bonds_that_tie_it_to_the_surface_Å": {"Cu22": [2.3, 2.38, 2.39, 2.41]}, "ligands'_bonds_to_metal_atoms_Å": ["PMe₃: P91–Cu22 2.28"], "rise_from_its_starting_place_Å": 1.46, "bader_charges_e": {"Cu22": 0.84, "P91": 1.91, "sum over the ligands": 0.47}, "moments_muB": {"cell": 30.0, "Cu22": 0.5, "P91": 0.18, "sizes on the other Cu": "0.57 to 0.60"}, "gap_eV": {"r²SCAN+rVV10": 0.5, "HSE06-D3(BJ)": 2.1}, "band_edges_from_the_vacuum_eV": {"r²SCAN+rVV10": {"highest_filled": -5.64, "lowest_empty": -5.14}, "HSE06-D3(BJ)": {"highest_filled": -6.43, "lowest_empty": -4.33}}, "dipole_e_Å": 1.26, "positions_Å": "Cu22 6.39 8.06 14.57; Cl46 7.26 8.74 12.45; Cl55 7.94 6.26 14.59; Cl73 6.21 10.32 14.96; Cl81 4.12 7.28 14.31; P91 6.09 7.73 16.80; C92 5.77 6.01 17.28; C93 4.71 8.67 17.49; C94 7.56 8.24 17.72; H95 4.87 5.66 16.76; H96 5.62 5.95 18.36; H97 6.61 5.38 16.99; H98 4.61 8.45 18.56; H99 3.79 8.39 16.97; H100 4.88 9.74 17.35; H101 7.76 9.29 17.52; H102 7.41 8.09 18.80; H103 8.42 7.66 17.39"}, {"state": "PMe₃", "formula": "PC₃H₉", "bader_charges_e": {"P1": 1.6}}, {"state": "the surface without its Cu atom and 2 Cl", "formula": "Cu₂₉Cl₅₈", "other_starts_relaxed_by_dft_lie_higher_by_eV": [0.18, 0.59], "bonded_neighbours_Å": {"Cl53": "Cu24 2.13, Cu10 2.65", "Cl45": "Cu18 2.13, Cu6 2.65", "Cu24": "Cl53 2.13, Cl84 2.23, Cl61 2.26, Cl81 2.55", "Cu18": "Cl45 2.13, Cl69 2.23, Cl39 2.26, Cl70 2.55", "Cu10": "Cl54 2.27, Cl51 2.28, Cl62 2.29, Cl59 2.32, Cl53 2.65", "Cu6": "Cl54 2.27, Cl51 2.28, Cl46 2.29, Cl43 2.32, Cl45 2.65"}, "moments_muB": {"cell": 29.0, "sizes on the other Cu": "0.57 to 0.59"}, "gap_eV": {"r²SCAN+rVV10": 0.5, "HSE06-D3(BJ)": 2.05}, "dipole_e_Å": 0.07, "positions_Å": "Cu6 9.26 7.32 13.03; Cu10 7.19 4.78 13.03; Cu18 7.91 10.75 12.78; Cu24 3.55 5.42 12.78; Cl45 7.45 8.87 11.88; Cl53 5.30 6.25 11.88"}, {"state": "CuCl₂(PMe₃)", "formula": "CuPC₃H₉Cl₂", "bonded_neighbours_Å": {"Cu1": "Cl3 2.10, Cl2 2.12, P4 2.21"}, "bader_charges_e": {"Cu1": 0.74, "Cl2": -0.6, "Cl3": -0.6, "P4": 1.92}, "moments_muB": {"molecule": 1.0, "Cu1": 0.49, "P4": 0.17, "Cl3": 0.14, "Cl2": 0.13}, "homo_lumo_gap_eV": {"r²SCAN+rVV10": 1.18, "HSE06-D3(BJ)": 2.57}, "positions_Å": "Cu1 7.66 8.16 7.29; Cl2 7.91 6.06 7.36; Cl3 7.18 9.99 6.38; P4 8.31 8.65 9.35; C5 10.04 8.17 9.61; C6 7.37 7.74 10.60; C7 8.21 10.40 9.80; H8 10.14 7.11 9.38; H9 10.34 8.36 10.64; H10 10.68 8.73 8.93; H11 7.44 6.68 10.38; H12 7.76 7.95 11.60; H13 6.32 8.04 10.55; H14 8.81 10.98 9.11; H15 7.17 10.73 9.71; H16 8.56 10.55 10.82"}, {"state": "CuCl₂", "formula": "CuCl₂", "bonded_neighbours_Å": {"Cu1": "Cl2 2.03, Cl3 2.03"}, "bader_charges_e": {"Cu1": 0.87, "Cl3": -0.43}, "moments_muB": {"molecule": 1.0, "Cu1": 0.49, "Cl2": 0.26, "Cl3": 0.26}}]}, "run_times": ["r²SCAN+rVV10 relaxation in our DFT code, with the learned potential PET-MAD choosing the steps, 12 runs (87 to 103 atoms): 189 to 1,169 s each on 16 vCPUs (AMD EPYC, Intel Xeon).", "r²SCAN+rVV10 single point in our DFT code, with a search for lower electronic states, 12 runs (87 to 103 atoms): 120 to 343 s each on 16 vCPUs (AMD EPYC).", "search for low forms with the learned potential PET-MAD and D3(BJ), 5 runs (87 to 103 atoms): 1,030 to 1,837 s each on 16 vCPUs (AMD EPYC).", "search for low forms with the learned potential PET-MAD and D3(BJ) (90 atoms): 885 s on 32 vCPUs (Intel Xeon).", "rev-vdW-DF2 single point in our DFT code, with a search for lower electronic states, 4 runs (87 to 103 atoms): 92 to 869 s each on 16 vCPUs (AMD EPYC).", "RPBE single point in our DFT code, with a search for lower electronic states, 4 runs (87 to 103 atoms): 75 to 605 s each on 16 vCPUs (AMD EPYC).", "HSE06-D3(BJ) single point in our DFT code, with a search for lower electronic states, 4 runs (87 to 103 atoms): 19 to 56 s each on one H200.", "anneals by molecular dynamics, and relaxations with a learned potential, and not DFT, 3 runs (87 to 103 atoms): 63 to 106 s each on one shared H100.", "search for a molecule's low forms with the learned potential OrbMol-v2, 3 runs (3 to 16 atoms): 11 to 50 s each on 8 vCPUs (AMD EPYC).", "r²SCAN+rVV10 relaxation of a molecule in our DFT code, with the learned potential OrbMol-v2 choosing the steps, 3 runs (3 to 16 atoms): 23 to 183 s each on 16 vCPUs (AMD EPYC).", "r²SCAN+rVV10 single point of a molecule in our DFT code, with a search for lower electronic states, 2 runs (3 to 13 atoms): 38 to 78 s each on 8 vCPUs (AMD EPYC).", "rev-vdW-DF2 single point of a molecule in our DFT code, with a search for lower electronic states, 2 runs (3 to 13 atoms): 22 to 66 s each on 8 vCPUs (AMD EPYC).", "RPBE single point of a molecule in our DFT code, with a search for lower electronic states, 2 runs (3 to 13 atoms): 13 to 74 s each on 8 vCPUs (AMD EPYC).", "HSE06-D3(BJ) single point of a molecule in our DFT code, with a search for lower electronic states (13 atoms): 32 s on 8 vCPUs (AMD EPYC).", "ωB97M-V single point of a molecule in our DFT code, with a search for lower electronic states (13 atoms): 83 s on 8 vCPUs (AMD EPYC).", "r²SCAN+rVV10 single point of a molecule in our DFT code, with a search for lower electronic states (16 atoms): 71 s on 16 vCPUs (AMD EPYC).", "rev-vdW-DF2 single point of a molecule in our DFT code, with a search for lower electronic states (16 atoms): 70 s on 16 vCPUs (AMD EPYC).", "RPBE single point of a molecule in our DFT code, with a search for lower electronic states (16 atoms): 26 s on 16 vCPUs (AMD EPYC).", "HSE06-D3(BJ) single point of a molecule in our DFT code, with a search for lower electronic states, 2 runs (3 to 16 atoms): 12 to 17 s each on one H200.", "ωB97M-V single point of a molecule in our DFT code, with a search for lower electronic states, 2 runs (3 to 16 atoms): 19 to 30 s each on one H200.", "r²SCAN+rVV10 single point of the bulk crystal in our DFT code, with a search for lower electronic states (3 atoms): 8 s on 16 vCPUs (AMD EPYC).", "rev-vdW-DF2 single point of the bulk crystal in our DFT code, with a search for lower electronic states (3 atoms): 7 s on 16 vCPUs (AMD EPYC).", "RPBE single point of the bulk crystal in our DFT code, with a search for lower electronic states (3 atoms): 7 s on 16 vCPUs (AMD EPYC).", "HSE06-D3(BJ) single point of the bulk crystal in our DFT code, with a search for lower electronic states (3 atoms): 12 s on one H100."]}